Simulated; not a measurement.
{"formula": "YNiSi", "space_group": "Pnma", "property": "lattice thermal conductivity", "of": {"temperature_K": 300}, "method": {"name": "the phonons' Boltzmann equation with three-phonon, four-phonon and isotope scattering but none by electrons, and wave-like tunnelling between branches, on forces from r²SCAN", "program": "The DFT code, phono3py 4.13 and FourPhonon 1.3, with our own scripts for the force constants", "known_error": "In our test on six metals, against the lattice's part in published calculations that have the electrons' scattering, three came within 15% and three were about 2 to 4 times too high, and four carbides and nitrides that we checked for their high values were 4 to 9 times too high."}, "notes": ["The crystal is taken as perfectly ordered, and any mixing of its elements on one kind of site, as in a solid solution, would usually lower the conductivity, and greatly if their masses differ widely.", "The conductivity is a mean over directions, for the perfect lattice as it is at 0 K, whether or not that survives to this temperature.", "The force constants were fitted to the forces in 118 randomly displaced supercells, without the long-range forces of Born charges, which need a gap.", "In r²SCAN the crystal has no gap, or one of under 0.1 eV. Heat that electrons carry, which is most of a good metal's, is left out, and so is their scattering of phonons. In our test, InAs, InSb and black phosphorus, whose calculated gaps are under 0.1 eV, came within 13% of their measured conductivities. Cu, TiC and θ-TaN came within 15% of the lattice's part in published calculations that have that scattering, but W was 4 times as high. Al was about 2 to 3.5 times as high as published even without it.", "The strongest bonds set the cubic forces' share, which says little of a loosely held atom.", "The carriers' medians are weighted by the heat that each mode carries, and that of the free path needn't be the product of the other two. These medians follow whichever modes still carry the heat, so more scattering can raise them.", "Branches are counted from the lowest at each wavevector.", "The phonons' mesh has 637 wavevectors, and a listed mode's share of the heat is that of all its equivalent wavevectors together. The modes nearest Γ also stand for the longer waves that the mesh misses, so their shares, and those of the lowest frequencies, depend on the mesh.", "Tunnelling between branches is in the conductivity, and is left out of the shares of the heat and of the medians. Tunnelling isn't calculated again for any figure in grains, with one isotope or without four-phonon scattering.", "The grains' walls are taken to scatter every phonon.", "The heat capacity and the diffusivity too are the vibrations' alone.", "The supercells' electrons are smeared by 0.2 eV, which weakens any anomaly that comes from the Fermi surface.", "Wavevectors q are in the reciprocal axes of the conventional cell.", "The remaining notes are on the crystal's structure and ground state.", "A real form can lie above another if it is made at high pressure or temperature. DFT can also misrank two forms, as r²SCAN puts rutile above anatase, and hcp Co above bcc."], "structure": {"cell": {"a": 6.875, "b": 4.14, "c": 7.15}, "sites": [["Y", "4c", 0.0087, 0.25, 0.2022], ["Ni", "4c", 0.3146, 0.25, 0.9191], ["Si", "4c", 0.1917, 0.25, 0.5881]], "relaxed_in": "r²SCAN", "starting_structure": "a calculated one from the Materials Project"}, "values": {"conductivity_W_per_m_K": 4.4, "conductivity_by_axis_W_per_m_K": {"a": 3.6, "b": 5.4, "c": 4.1}, "isotopically_pure_conductivity_W_per_m_K": 4.4, "conductivity_in_100_nm_grains_W_per_m_K": 3.0, "lattice_thermal_diffusivity_mm2_per_s": 1.9, "isochoric_heat_capacity_MJ_per_m3_K": 2.26, "heat_carriers": {"median_free_path_nm": 37, "median_speed_km_per_s": 3.3, "median_lifetime_ps": 9.0, "percent_of_heat_capacity_that_carries_half_the_heat": 0.67}, "frequency_below_which_heat_is_carried_cm-1": {"50%": 66, "90%": 125}, "percent_of_heat_by_frequency_cm-1": {"0 to 40": 25, "40 to 60": 22, "60 to 80": 18, "80 to 100": 18, "100 to 120": 7, "120 to 140": 4, "140 to 160": 4, "over 160": 3}, "percent_of_heat_by_branch": {"1": 21, "2": 28, "3": 32, "4": 3, "5": 2, "6": 2, "7 to 36": 13}, "modes_that_carry_the_most_heat": [{"branch": 3, "at": "q = (0, 1/13, 0)", "equivalent_wavevectors": 2, "frequency_cm-1": 39, "speed_km_per_s": 6.1, "lifetime_ps": 54, "percent_of_heat": 5.2}, {"branch": 3, "at": "q = (0, 1/13, 1/7)", "equivalent_wavevectors": 4, "frequency_cm-1": 58, "speed_km_per_s": 6.1, "lifetime_ps": 23, "percent_of_heat": 4.0}, {"branch": 3, "at": "q = (1/7, 1/13, 1/7)", "equivalent_wavevectors": 8, "frequency_cm-1": 68, "speed_km_per_s": 5.5, "lifetime_ps": 14, "percent_of_heat": 3.5}, {"branch": 3, "at": "q = (1/7, 1/13, 0)", "equivalent_wavevectors": 4, "frequency_cm-1": 53, "speed_km_per_s": 5.4, "lifetime_ps": 16, "percent_of_heat": 2.2}, {"branch": 1, "at": "q = (0, 0, 1/7)", "equivalent_wavevectors": 2, "frequency_cm-1": 24, "speed_km_per_s": 3.5, "lifetime_ps": 54, "percent_of_heat": 1.9}, {"branch": 2, "at": "q = (0, 1/13, 0)", "equivalent_wavevectors": 2, "frequency_cm-1": 25, "speed_km_per_s": 4.0, "lifetime_ps": 43, "percent_of_heat": 1.8}, {"branch": 2, "at": "q = (1/7, 0, 0)", "equivalent_wavevectors": 2, "frequency_cm-1": 24, "speed_km_per_s": 3.4, "lifetime_ps": 50, "percent_of_heat": 1.7}, {"branch": 2, "at": "q = (0, 0, 1/7)", "equivalent_wavevectors": 2, "frequency_cm-1": 26, "speed_km_per_s": 3.9, "lifetime_ps": 38, "percent_of_heat": 1.6}], "heat_capacity_weighted_anharmonic_linewidth_percent_of_frequency": 2.1, "cubic_forces_at_classical_thermal_displacements_percent_of_harmonic": 17, "four_phonon_percent_of_heat_carrying_phonons_scattering": 9, "tunnelling_percent_of_conductivity": 4}, "ground_state": {"method": "r²SCAN", "program": "dft", "energy_above_hull_meV_per_atom": 9, "magnetic_order": "none"}, "notes_on_the_results": {"notes": ["The conductivity would be 11% higher without four-phonon scattering, and unchanged in the relaxation-time approximation.", "Our own correction for the longest sound waves, which phono3py's mesh samples poorly, gives 14% of the conductivity.", "A separate calculation of its harmonic spectrum, by frozen waves, found no imaginary mode at its own wavevectors.", "The remaining notes are on the crystal's structure and ground state.", "The crystal lies 9 meV per atom above another structure of this formula, one built by analogy with a form of CeNiSi, in space group I4_1md."]}, "run_times": {"this_property": ["Drawing of randomly displaced supercells: 2 s on 4 vCPUs (AMD EPYC).", "r²SCAN single point, 122 runs: from 23 s (36 atoms, 3×3×3 k-mesh) to 5.9 min (60 atoms, 4×4×4 k-mesh) on 16 vCPUs, summing to 2.6 h.", "phono3py and FourPhonon, phonon Boltzmann transport with three-phonon scattering and randomly sampled four-phonon processes, after a fit of force constants to given forces (12 atoms, 637 three-phonon q-points): 2.6 min on 16 vCPUs (AMD EPYC).", "Together these used 43 vCPU-hours."]}}